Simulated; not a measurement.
{"title": "GeCl₂ leaving (*Ge)GeCl₃, on Ge(100)-(2×1), with one Cl on each dimer atom (after 2 Cl₂)", "sort": "elimination of a divalent product", "process": "chemical etching, by neutral molecules or atoms in a vacuum, with no ions, light or solvent", "equation": "(*Ge)GeCl₃ → *GeCl + GeCl₂(g)", "notation": "A star marks an atom that is bound to the rest of the solid, a dot a dangling bond, and (g) one molecule or atom in the gas.", "surface": "Ge(100)-(2×1), with one Cl on each dimer atom. The surface had already been through (*Ge)₂(*GeCl)GeCl + Cl₂(g) → (*Ge)₂GeCl₂ + *GeCl₂. Then came (*Ge)₂GeCl₂ + Cl₂(g) → (*Ge)GeCl₃ + *GeCl. Each earlier step gave the lowest such product that a search found, whatever its barrier.", "series": [{"series": "A surface atom hands back one end group and leaves with two (the atom's end groups: Cl₃; the atom's bonds to the solid: 1; the earlier steps: 2 × Cl₂; the group that moves: Cl)", "what_changes": "the surface and its site", "here": "Ge(100)-(2×1), with one Cl on each dimer atom; site 1; (*Ge)GeCl₃"}, {"series": "A surface atom hands back one end group and leaves with two (the surface: Ge(100)-(2×1), with one X on each dimer atom; the site: 1; the atom's end groups: X₃; the atom's bonds to the solid: 1; the earlier steps: 2 × X₂; the group that moves: X)", "what_changes": "the halogen X", "here": "Cl"}], "method": {"slab": "The slab was cut from the bulk crystal, with 7 atomic layers and an H-capped back. The lowest 2 layers and their H are held. For this record DFT relaxed all but the 32 held atoms of the slab's 84 (Ge₅₆H₁₆Cl₁₂), in a periodic cell of 11.31 by 11.31 Å at 90° (1.28 nm²) that is 27.5 Å high.", "dft": "Plane-wave PAW DFT, with a cutoff of 510 eV (around which the plane waves fade out), a 2×2 mesh of k-points shifted from Γ by 0.5 and 0.5 of a step, Gaussian smearing of 0.01 eV and a dipole correction. Each gas is one molecule in a box, at the same cutoff. Structures were converged on r²SCAN+rVV10's own forces, to 0.03 eV/Å unless a doubt says otherwise, by our optimiser, in which a learned potential only chooses the next point. Each energy is then a single point with a search for lower electronic states, magnetic ones included. The values in HSE06-D3(BJ), rev-vdW-DF2 and RPBE are such single points on r²SCAN+rVV10's structures, and not those methods' own minima or saddles. RPBE has no dispersion term, so can put a state that dispersion binds, as it does a large adsorbed molecule, far too high. The values on a finer k-mesh are single points on the same structures.", "search": "Paths were searched with the potential PET-MAD (PET-MAD-S 1.6, learned from r²SCAN without spin), with D3(BJ) added. From 3 choices of reacting atoms it relaxed 98 poses with the bonds half made, tried to climb from 5 of them to saddles, and drove the bonds from 10 other starts, and found 8 paths, repeats included. 5 of the lowest paths were then tried in DFT. The record gives the lowest, preferring those without side reactions. Each saddle has a negative curvature in DFT, and was followed down on both sides. A lower path, or another reaction altogether, may exist. Beside those counts, a second search from 23 new starts, with another learned potential, offered DFT two further paths. The lowest product was also sought by a second search, from new starts.", "clusters": "A value “on a cluster” is the slab's in HSE06-D3(BJ), plus the named method's less HSE06-D3(BJ)'s on H12Cl4Ge8, which is cut from each structure around the reacting atoms, with H on its 12 cut bonds. A gas is its own cluster. Those runs are the DFT code's, all-electron and scalar-relativistic, with the functionals in x2c-TZVPPall with added diffuse functions, and with no counterpoise correction. Whatever the cluster leaves out, such as most of a molecule's binding by dispersion, stays the hybrid's. As a test of the cut, the change from r²SCAN+rVV10 to HSE06-D3(BJ) in the barrier differs by 0.01 eV between cluster and slab, or 2% of that value.", "zero_point_terms": "They are harmonic, from the vibrations of 8 atoms at and around the reacting bonds, with all the others held.", "warnings": "The optimiser's points go through the program's interface for dynamics, which can warn of a trajectory's energy whenever the search jumps to an unrelated structure. A real change of electronic state at a given structure shows against its single point, and is then listed as a doubt."}, "known_errors": ["Against seven measured activation energies of eliminations from silanes, halodisilanes and germanes in the gas, r²SCAN+rVV10 with zero-point terms was off by 0.18 eV on average (8%), and missed our mark on the changes between like reactions (0.28 eV off, or about 100% of their mean size). On those molecules ωB97M-V (7%) and CCSD(T) (5%) met our marks. Taking SiF₂, SiCl₂, GeCl₂ or GeBr₂ out of a whole dimer on a perfect (100) terrace needed about twice the energy that their measured desorption temperatures imply (2.1 eV or 93% more, for an assumed prefactor of 10¹⁴ per second), which missed our mark, so a real face probably loses them by another route.", "In a random 44 steps with a whole barrier, a harder search from another seed moved that by a mean 0.04 eV (3%), and lowered no highest saddle by over 0.05 eV, but in two it found only a barrier 0.3 or 0.5 eV (5 or 48%) higher. Of eight with a partial or stray path, it lowered one by 1.05 eV (75% of those barriers' mean). Of 11 with no barrier, it gave a saddle in one. ", "Energies are electronic ones, extrapolated to no smearing, with no zero-point, thermal or entropy terms and no spin–orbit coupling. They hold for this slab and coverage, and the slab's size wasn't varied for this case.", "A surface that earlier steps prepared may not be in its lowest form. ", "The earlier steps leave the group in a pit, where its neighbours' new atoms can press on it, and its leaving relieves that strain. "], "doubts": ["Some of these results are doubtful; see the notes after them."], "reacting_bonds": {"mechanism_searched": "The reacting Ge atom hands Cl to the Ge atom below it, and leaves.", "site_and_mechanism": "directly", "bonds_to_form": ["Ge42–Cl73"], "bonds_to_break": ["Ge49–Cl73", "Ge49–Ge42"]}, "outcome": "One saddle was found on the path.", "values": [{"quantity": "barrier", "definition": "The energy of the saddle less that of the surface before the step.", "eV": {"r²SCAN+rVV10": 0.45, "HSE06-D3(BJ)": 0.48, "rev-vdW-DF2": 0.28, "RPBE": 0.34, "ωB97M-V on a cluster": 0.55, "r²SCAN+rVV10 on a finer k-mesh": 0.44}, "agreement": "The slab's 3 methods with dispersion span 0.20 eV, or 44% of r²SCAN+rVV10's value.", "zero_point_term_to_add_eV": {"r²SCAN+rVV10": -0.02}}, {"quantity": "reverse barrier", "definition": "The energy of the saddle less that of the path's end.", "eV": {"r²SCAN+rVV10": 0.46, "HSE06-D3(BJ)": 0.56, "rev-vdW-DF2": 0.52, "RPBE": 1.05, "ωB97M-V on a cluster": 0.75, "r²SCAN+rVV10 on a finer k-mesh": 0.46}, "agreement": "The slab's 3 methods with dispersion span 0.10 eV, or 22% of r²SCAN+rVV10's value.", "zero_point_term_to_add_eV": {"r²SCAN+rVV10": 0.0}}, {"quantity": "reaction energy", "definition": "The energy of the products apart less that of the surface before the step. It's negative where the step releases energy. The surface after was relaxed from this path's end, and may not be in its lowest form.", "eV": {"r²SCAN+rVV10": 0.32, "HSE06-D3(BJ)": 0.36, "rev-vdW-DF2": 0.03, "RPBE": -1.27, "ωB97M-V on a cluster": 0.16, "r²SCAN+rVV10 on a finer k-mesh": 0.31}, "agreement": "The slab's 3 methods with dispersion agree on the sign, and span 0.33 eV, or 103% of r²SCAN+rVV10's value. RPBE, without dispersion, has the opposite sign to r²SCAN+rVV10.", "zero_point_term_to_add_eV": {"r²SCAN+rVV10": -0.04}}, {"quantity": "reaction energy before anything leaves", "definition": "The energy of the path's end less that of the surface before the step.", "eV": {"r²SCAN+rVV10": -0.02, "HSE06-D3(BJ)": -0.08, "rev-vdW-DF2": -0.23, "RPBE": -0.71, "ωB97M-V on a cluster": -0.2, "r²SCAN+rVV10 on a finer k-mesh": -0.02}, "agreement": "The slab's 3 methods with dispersion agree on the sign, and span 0.21 eV.", "zero_point_term_to_add_eV": {"r²SCAN+rVV10": -0.02}}, {"quantity": "desorption energy of what leaves", "definition": "The energy of the products apart less that of the path's end. It includes the surface's relaxation afterwards, and no barrier to it was searched for.", "eV": {"r²SCAN+rVV10": 0.33, "HSE06-D3(BJ)": 0.44, "rev-vdW-DF2": 0.26, "RPBE": -0.56, "ωB97M-V on a cluster": 0.36, "r²SCAN+rVV10 on a finer k-mesh": 0.33}, "agreement": "The slab's 3 methods with dispersion agree on the sign, and span 0.18 eV, or 55% of r²SCAN+rVV10's value. RPBE, without dispersion, has the opposite sign to r²SCAN+rVV10.", "zero_point_term_to_add_eV": {"r²SCAN+rVV10": -0.02}}], "rate_constants": {"about": "log₁₀ of rates in s⁻¹ over one saddle at one site, by harmonic transition-state theory. Each takes its method's energies, and r²SCAN+rVV10's quantum vibrations of the atoms that the zero-point terms cover, with those under 50 cm⁻¹ raised to that. The spread is that of the methods with dispersion. It isn't the whole error, since tunnelling, other paths, anharmonic motion and the other atoms' entropy are left out. None is given where a barrier is too low for the theory, or from a molecule that the method binds by under 3kT. They haven't been checked against measurements, and aren't rates of growth or etching.", "tables": [{"of": "From the surface before the step over the saddle.", "rates": [{"celsius": 25, "log10_per_second": {"r²SCAN+rVV10": 5.3, "HSE06-D3(BJ)": 4.7, "rev-vdW-DF2": 8.0, "RPBE": 7.0, "ωB97M-V on a cluster": 3.6}, "spread_in_decades": 4.4}, {"celsius": 250, "log10_per_second": {"r²SCAN+rVV10": 8.5, "HSE06-D3(BJ)": 8.2, "rev-vdW-DF2": 10.1, "RPBE": 9.5, "ωB97M-V on a cluster": 7.5}, "spread_in_decades": 2.6}, {"celsius": 600, "log10_per_second": {"r²SCAN+rVV10": 10.2, "HSE06-D3(BJ)": 10.0, "rev-vdW-DF2": 11.2, "RPBE": 10.8, "ωB97M-V on a cluster": 9.6}, "spread_in_decades": 1.6}]}, {"of": "Backwards from the path's end over the saddle.", "rates": [{"celsius": 25, "log10_per_second": {"r²SCAN+rVV10": 3.7, "HSE06-D3(BJ)": 2.2, "rev-vdW-DF2": 2.8, "RPBE": null, "ωB97M-V on a cluster": -1.1}, "spread_in_decades": 4.8}, {"celsius": 250, "log10_per_second": {"r²SCAN+rVV10": 7.1, "HSE06-D3(BJ)": 6.2, "rev-vdW-DF2": 6.5, "RPBE": null, "ωB97M-V on a cluster": 4.4}, "spread_in_decades": 2.7}, {"celsius": 600, "log10_per_second": {"r²SCAN+rVV10": 8.9, "HSE06-D3(BJ)": 8.3, "rev-vdW-DF2": 8.5, "RPBE": null, "ωB97M-V on a cluster": 7.2}, "spread_in_decades": 1.7}]}]}, "notes": ["A separate search over sites and conformers found no product of this equation alone that lies more than 0.05 eV below this path's."], "states": {"about": "All of these are r²SCAN+rVV10's, unless a key names another method. An atom's number is its place in the cell, and a bonded neighbour is any atom within about 1.3 times the sum of the covalent radii, which at a saddle can be a mere contact. Energies count from the surface before the step, with any arriving gas far away. An imaginary wavenumber is from DFT's curvature along a direction that the optimiser's model gave, so its size is a lower limit. Bader's charges are left out where their basins were doubtful, and on a slab with covalent bonds between like atoms, where their signs can mislead. Löwdin's are on another scale, and are too positive by the electrons that their orbitals miss, as their mean shows. A slab's gap and edges are those of the whole thin slab at its k-points, surface states and underside included, so they aren't the material's own. Those points omit Γ, so they can overstate even the slab's gap, and serve only to compare states. Where a molecule has no bound empty level, its LUMO is a state of its box. The dipole is the whole cell's, and is positive where its positive end is on top.", "in_order": [{"state": "the surface before the step", "is": "a minimum", "energy_eV": 0.0, "lengths_Å": {"Ge42–Cl73": 3.29, "Ge49–Cl73": 2.19, "Ge49–Ge42": 2.56}, "bonded_neighbours_Å": {"Ge42": "Ge50 2.49, Ge37 2.52, Ge34 2.54, Ge49 2.56", "Ge49": "Cl83 2.16, Cl73 2.19, Cl81 2.19, Ge42 2.56", "Cl73": "Ge49 2.19"}, "loewdin_charges_e": {"Ge42": 0.05, "Ge49": 0.73, "Cl73": -0.23, "mean of all atoms": 0.03}, "gap_eV": {"r²SCAN+rVV10": 1.32, "HSE06-D3(BJ)": 1.73}, "band_edges_from_the_vacuum_eV": {"r²SCAN+rVV10": {"highest_filled": -6.62, "lowest_empty": -5.3}, "HSE06-D3(BJ)": {"highest_filled": -6.87, "lowest_empty": -5.14}}, "dipole_e_Å": -1.26}, {"state": "the path's start", "is": "a minimum", "energy_eV": 0.0, "lengths_Å": {"Ge42–Cl73": 3.29, "Ge49–Cl73": 2.19, "Ge49–Ge42": 2.56}}, {"state": "the saddle", "is": "a saddle", "energy_eV": 0.45, "lengths_Å": {"Ge42–Cl73": 2.49, "Ge49–Cl73": 2.79, "Ge49–Ge42": 2.56}, "angles_deg": {"Ge49–Cl73–Ge42": 58, "Ge49–Ge42–Cl73": 67}, "imaginary_wavenumber_per_cm": 63, "bonded_neighbours_Å": {"Ge42": "Ge50 2.46, Ge34 2.56, Ge49 2.56, Ge37 2.64, Cl73 2.49", "Ge49": "Cl83 2.14, Cl81 2.19, Cl82 2.47, Ge42 2.56", "Cl73": "Ge42 2.49"}, "loewdin_charges_e": {"Ge42": 0.2, "Ge49": 0.67, "Cl73": -0.33, "mean of all atoms": 0.03}, "gap_eV": {"r²SCAN+rVV10": 1.14, "HSE06-D3(BJ)": 1.5}, "dipole_e_Å": -1.16}, {"state": "the path's end", "is": "a minimum", "energy_eV": -0.02, "lengths_Å": {"Ge42–Cl73": 2.21, "Ge49–Cl73": 3.46, "Ge49–Ge42": 4.2}, "bonded_neighbours_Å": {"Ge42": "Cl73 2.21, Ge34 2.44, Ge50 2.45, Ge37 2.55", "Ge49": "Cl81 2.19, Cl83 2.20", "Cl73": "Ge42 2.21"}, "loewdin_charges_e": {"Ge42": 0.29, "Ge49": 0.47, "Cl73": -0.19, "mean of all atoms": 0.03}, "gap_eV": {"r²SCAN+rVV10": 1.39, "HSE06-D3(BJ)": 1.8}, "dipole_e_Å": -1.57}, {"state": "the surface after the step", "is": "a minimum", "lengths_Å": {"Ge42–Cl73": 2.21}, "bonded_neighbours_Å": {"Ge42": "Cl73 2.21, Ge50 2.44, Ge34 2.45, Ge37 2.56", "Cl73": "Ge42 2.21"}, "loewdin_charges_e": {"Ge42": 0.3, "Cl73": -0.21, "mean of all atoms": 0.03}, "gap_eV": {"r²SCAN+rVV10": 1.42, "HSE06-D3(BJ)": 1.83}, "band_edges_from_the_vacuum_eV": {"r²SCAN+rVV10": {"highest_filled": -6.5, "lowest_empty": -5.07}, "HSE06-D3(BJ)": {"highest_filled": -6.76, "lowest_empty": -4.93}}, "dipole_e_Å": -1.18}, {"state": "the leaving gas", "is": "a molecule of GeCl₂", "bonded_neighbours_Å": {"Ge49": "Cl83 2.18, Cl81 2.18"}, "loewdin_charges_e": {"Ge49": 0.61, "mean of all atoms": 0.05}, "homo_lumo_gap_eV": {"r²SCAN+rVV10": 3.62, "HSE06-D3(BJ)": 4.37}}]}, "structures": {"about": "Positions in Å of the reacting groups and the atoms that hold them, with the vacuum along +z. The minima and saddles are r²SCAN+rVV10's. The slab is periodic in its plane, so two bonded atoms may be printed a cell apart.", "the path's start": "Ge34 5.71 8.43 12.85; Ge37 8.44 5.68 12.65; Ge42 7.22 7.06 14.37; Ge49 6.53 6.53 16.78; Ge50 9.28 8.07 15.34; Cl73 6.11 8.67 17.01; Cl81 8.44 6.00 17.69; Cl82 6.59 3.68 16.23; Cl83 5.21 5.76 18.31", "the saddle": "Ge34 5.69 8.44 12.79; Ge37 8.37 5.74 12.69; Ge42 7.21 7.28 14.49; Ge49 6.82 6.03 16.70; Ge50 9.35 8.06 15.41; Cl73 6.10 8.68 16.23; Cl81 8.71 5.66 17.73; Cl82 6.56 3.60 16.36; Cl83 5.46 6.07 18.35", "the path's end": "Ge34 5.71 8.62 12.56; Ge37 8.30 5.66 12.67; Ge42 7.16 7.43 14.11; Ge49 7.77 5.91 17.98; Ge50 9.18 8.09 15.32; Cl73 5.73 7.66 15.78; Cl81 8.88 5.64 19.84; Cl82 7.52 3.13 17.41; Cl83 5.73 5.97 18.81"}, "notes_on_the_results": {"doubts": ["The layer is crowded, with a Cl of the reacting atom 3.14 Å from another atom's, and the energies include that strain or its relief."]}, "run_times": ["search for the lowest product with the learned potential PET-MAD and D3(BJ), 3 runs (82 to 84 atoms): 197 to 235 s each on 16 vCPUs (AMD EPYC).", "r²SCAN+rVV10 relaxation, with the learned potential PET-MAD choosing the steps, 9 runs (80 to 84 atoms): 44 to 171 s each on 16 vCPUs (AMD EPYC, Intel Xeon).", "r²SCAN+rVV10 single point, with a search for lower electronic states, 12 runs (80 to 84 atoms): 86 to 509 s each on 16 vCPUs (AMD EPYC, Intel Xeon).", "r²SCAN+rVV10 relaxation of a molecule in the DFT code, with the learned potential PET-MAD choosing the steps, 2 runs (2 to 3 atoms): 10 to 24 s each on 8 vCPUs (AMD EPYC, Intel Xeon).", "r²SCAN+rVV10 single point of a molecule in the DFT code, with a search for lower electronic states, 3 runs (2 to 3 atoms): 13 to 39 s each on 8 vCPUs (AMD EPYC, Intel Xeon).", "relaxations with the learned potential PET-MAD and D3(BJ) (84 atoms): 212 s on 8 vCPUs (AMD EPYC).", "search for the step's paths with the learned potential PET-MAD and D3(BJ) (84 atoms): 1,949 s on 16 vCPUs (AMD EPYC).", "starts for a second search with the learned potential PET-MAD and D3(BJ) (84 atoms): 320 s on 8 vCPUs (AMD EPYC).", "searches for saddles and their ends with a learned potential, and not DFT (84 atoms): 125 s on one shared H100.", "single points on a second search's paths with the learned potential PET-MAD and D3(BJ) (84 atoms): 72 s on 4 vCPUs (AMD EPYC).", "r²SCAN+rVV10 search for saddles and their ends in the DFT code, with the learned potential PET-MAD choosing the steps (84 atoms): 1,745 s on 16 vCPUs (Intel Xeon).", "first guesses at the step's saddles with the learned potential PET-MAD and D3(BJ) (84 atoms): 205 s on 16 vCPUs (Intel Xeon).", "relaxations with a learned potential, and not DFT (81 atoms): 8 s on one shared H100.", "checks of the proposed structures with the learned potential PET-MAD and D3(BJ) (84 atoms): 23 s on 8 vCPUs (Intel Xeon).", "rev-vdW-DF2 single point of a molecule in the DFT code, with a search for lower electronic states (3 atoms): 20 s on 8 vCPUs (Intel Xeon).", "RPBE single point of a molecule in the DFT code, with a search for lower electronic states (3 atoms): 9 s on 8 vCPUs (Intel Xeon).", "HSE06-D3(BJ) single point of a molecule in the DFT code, with a search for lower electronic states (3 atoms): 15 s on 8 vCPUs (Intel Xeon).", "rev-vdW-DF2 single point, with a search for lower electronic states (84 atoms): 186 s on 16 vCPUs (AMD EPYC).", "RPBE single point, with a search for lower electronic states (84 atoms): 84 s on 16 vCPUs (AMD EPYC).", "HSE06-D3(BJ) single point, with a search for lower electronic states (84 atoms): 19 s on one H200.", "r²SCAN+rVV10 single point, with a search for lower electronic states (84 atoms): 128 s on 32 vCPUs (AMD EPYC).", "rev-vdW-DF2 single points on 3 structures in the DFT code, with a search for lower electronic states (84 atoms): 376 s on 16 vCPUs (AMD EPYC).", "RPBE single points on 3 structures in the DFT code, with a search for lower electronic states (84 atoms): 301 s on 16 vCPUs (AMD EPYC).", "HSE06-D3(BJ) single points on 3 structures in the DFT code, with a search for lower electronic states (84 atoms): 59 s on one H200.", "r²SCAN+rVV10 single points on 3 structures in the DFT code, with a search for lower electronic states (84 atoms): 413 s on 32 vCPUs (AMD EPYC).", "r²SCAN+rVV10 force constants by finite differences in the DFT code, 4 runs (81 to 84 atoms): 348 to 1,030 s each on 16 vCPUs (AMD EPYC).", "r²SCAN+rVV10 force constants by finite differences in the DFT code (3 atoms): 49 s on 8 vCPUs (Intel Xeon).", "single points of a molecule or a capped cluster in HSE06-D3(BJ), ωB97M-V, r²SCAN+rVV10, in a triple-zeta basis, in the DFT code, 3 runs (24 atoms): 30 to 56 s each on 16 vCPUs (AMD EPYC, Intel Xeon).", "single points of a molecule or a capped cluster in HSE06-D3(BJ), ωB97M-V, r²SCAN+rVV10, in a triple-zeta basis, in the DFT code, 2 runs (3 to 21 atoms): 5 to 46 s each on 8 vCPUs (Intel Xeon)."]}